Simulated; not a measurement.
{"film": "Ni2Si", "face": "δ-Ni₂Si(100)", "precursor": "Ni(iPr-dad)2", "co_reactants": ["SiH4"], "abbreviations": {"iPr-dad": "1,4-diisopropyl-1,4-diazabutadiene, C8H16N2"}, "about": "A calculated cycle of thermal atomic layer deposition (ALD), in growth on one face of the film itself, so it says nothing of nucleation on another material. Its values are calculated, and use a measurement only where they say so. The precursor and the process may never have been tried, and volatility wasn't calculated. * marks an adsorbed species, (g) a gas and (s) a solid. Formulas show which atoms are joined, and no multiple bonds.", "caveat": "In rev-vdW-DF2's tests of this slab with Cl, CO and an adatom, a finer k-mesh than the energies' moved an energy of adsorption by up to 0.007 eV (0.5%), a wider cell (where the site was the same) by 0.009 eV (0.7%), and more held layers by 0.07 eV (5.0%), where the percentages are of those energies' mean size. The film is taken to be this form of the crystal, though it may grow in another, or be amorphous.", "series": ["Thermal ALD on δ-Ni₂Si(100) with SiH4, in which the metal's precursor changes", "Thermal ALD on δ-Ni₂Si(100) from Ni(iPr-dad)2, in which the co-reactant changes", "Thermal ALD from Ni(iPr-dad)2 and SiH4, in which the film or its face changes"], "conditions": "Ni(iPr-dad)2 at 10 Pa for 2 s, then SiH4 at 100 Pa for 10 s, each followed by 5 s in vacuum.", "method": {"slab": "The slab was cut from the crystal at rev-vdW-DF2's lattice (a = 5.016, b = 3.715, c = 7.040 Å), and is 6.9 Å thick, with its lowest 44% of atoms held and Ni outermost. In rev-vdW-DF2 it had the lowest surface energy, by only 1 to 3%, of 57 endings of 9 low-index faces that aren't polar, each in its smallest cell, at chemical potentials midway between those of the film's equilibria with its two neighbouring solids.", "dft": "Plane-wave PAW DFT in our DFT code. Each adsorbed fragment and each step was calculated alone on a slab about 11 to 14 Å wide. Learned potentials proposed poses and paths, and rev-vdW-DF2 gave the structures and the adsorbates' harmonic vibrations. r²SCAN+rVV10, optB88-vdW and RPBE are single points on those. optB88-vdW is close kin to rev-vdW-DF2, so their agreement shows little. RPBE has no dispersion, and can leave a molecule unbound on those structures, which acts as a false barrier to its landing, so its kinetics means little for bulky precursors.", "network": "The steps were listed by rule: the loss of each ligand, the scissions of small fragments, chosen transfers of H and of ligands, and the ways to volatile products. A step outside that list may be faster. A metal complex or silane that any of our cycles doses is taken only in the pose in which it lands, even where a step makes it on the face. Some have a form that is lower by 0.2 to about 2 eV, so such a step can be far too slow. A larger ligand breaks down only by the one or two routes that a rough search with the learned potential PET-MAD found easiest, and takes H in one order. That choice matters: for one Ru precursor, adding other cycles' carbon fragments cut the growth 7 to 600 times, and the precursor's own deposition thousands of times.", "rates": "Harmonic transition-state theory, on the adsorbates' own modes less a saddle's lowest, with those under 50 cm⁻¹ raised to that, and ideal gases with their full entropy. There's no tunnelling, and equivalent paths count once. Diffusion and a molecule's landing in its adsorbed state are assumed to have no barrier. An atom joins or leaves a solid, with no barrier, as a bare adatom. On a flat face a lone one usually lies well above the solid, so the last ligand may leave more easily at a real step or island. A metal atom can also do so with one of the face's O, as at a kink, and in a further run with one halogen. Either can give etching, which may or may not be real. Where DFT's layers of a compound film's own elements, or of Al or Zn, gather into islands, atoms also pass straight between those and the solids, which can speed etching as well as growth, though a step's values are a lone adatom's. Other atoms first have to leave theirs.", "simulation": "Our own mean-field rate equations, with 15 sites a nm² and nothing fitted to measurements, ran from the clean face for up to 100 cycles. Residues can go on building up for thousands, so even a growth that isn't marked as still changing may later fall, or stop. By-products never return, one with a metal, Si or B but no C or H leaves no faster than its vapour pressure in that functional allows (where it isn't also a reactant, and the calculated solids and 100 Pa of O2 can make it up; RPBE's is often many powers of ten above the others', and can give false etching), and the face keeps its structure. In a cycle, residues stay on top and block the face, and a solid that their chemical potentials favour is only noted. The precursor was also run by itself, on the steps that all its cycles on this face share, and once more with its metal's carbides, nitrides, oxides and phosphides free to grow and one atomic layer of the film within reach. Any carbon of its own can also become graphite, with no barrier, in a third such run, and in no other. In those three its own O, and its N except on a nitride, are crowded as its other fragments are. No other solid has a surface of its own, so the model can miss the growth of an oxide that ends a real window. The cycles ended sooner only where they repeated exactly, or were very slow to integrate. Any others are marked as still changing if their deposit varied by over 5% plus 0.005 atoms a nm² in the last 30, unless they swing. A swing's mean can depend on the time steps. The metal and each calculated compound of the film's two elements can grow, with no barrier to nucleation or to mixing, though a bare metal atom reaches a compound only through its pure solid, and one atomic layer of the earlier film can react in each cycle, or in the whole of a reactant's run by itself. Many windows rest on that depth. Si or B that nothing takes up stays adsorbed, so its dose limits itself by assumption. Bare foreign adatoms that are under 1e-20 a site name no solid, unless the face also holds islands of them, or bare carbon chains.", "crowding": "A fragment's binding weakens as in DFT's layers of it, or of one with the same two or more atoms other than H, and steeply beyond the densest, which a small cell can make too sharp for a large ligand. Any other, and NH3, is raised by the layer's spreading pressure times its van der Waals footprint, and if it's volatile by at most its binding. Any attraction in DFT's layers is left out, unless single atoms gather into islands. A gas with a calculated vapour pressure counts as volatile above 1e-4 Pa, a sharp switch that can itself start or stop the growth. Only this cycle's own layers lend their curves, so another cycle on this face may crowd the same fragment differently. A molecule that may lie on top of the layer takes almost no room, so one that evaporates slowly can pile up past a layer. A metal complex's saddle is raised as its reactants are, and any other by the mean of its two sides. There are no hydrogen bonds between unlike species, so NH3 and H2O are hindered too much. In 5678 of our rev-vdW-DF2 calculations of a fragment or a saddle in a layer of another, made after this rule was chosen, the mean rise was 0.52 eV, and 0.80 eV by this rule, whose mean error was 0.50 eV (77% of the rises' mean size). 40% of those layers were of O, CO, Cl or F, and 75% on pure metals. A full layer can jam, since a step's products need their whole size in it, which can give a false lack of growth. Growth can be very sensitive to those sizes: making one residue 7% smaller cut one cycle's a hundredfold, and giving fragments that differ only in H their own sizes, in place of one, moved some onsets by over 200 K, in several functionals alike. The model also assumes that H crowds only H, that bare metal atoms crowd only each other, that a co-reactant's own O, N, halogen, Si, B, Al or Zn species crowd only each other (but for O beside a halide or oxide precursor), and that all the rest crowd each other. In DFT's layers those groups do crowd each other. The assumption stands in for a real layer's defects and for reactions on top of it, so the groups' amounts can add up to more than a real face holds. One further run has a single group. Where a layer was calculated in two cells, and its lone fragment binds more strongly in the wider one than in the narrower, that gain is left out, as is any smaller repulsion."}, "checks_against_measurements": ["This model missed our pass mark against published processes (70% of each outcome right, and temperatures within 50 K, better than guessing their median and 75% in order). So did an earlier version, whose cases guided its changes. It ran at its own doses, on flat faces, and is fitted to no case, but wasn't built blind to any. Growth counted, self-limited or not, at any temperature that the paper tried, unless one foreign solid stayed favoured. The figures are rev-vdW-DF2's. Its new cases are too few for a pass. Of 6 processes that grew the metal, it grew it in 3, but all of those are just old cases with one more dose. In 6 that grew an oxide or a nitride, it grew no metal, but nothing else either. For 7 precursors, its temperatures of decomposition were a mean 219 K from the published ones (42% of the absolute temperature; +162 K with its sign), or 120 K (23%; +40 K) if their carbon can become graphite, against 85 K for guessing their median. Many of the published ones are only upper bounds, and one is disputed. On the old cases, which are no test of the changes, it grew the metal in 19 of the 24 that did (RPBE in 4, and rev-vdW-DF2 in 2 if every adsorbate crowds every other), and wrongly in 3 of the 11 that didn't. It was off by 78 K (16%; +58 K) in 18 lowest reported temperatures of growth, against 47 K for guessing, and by 267 K (50%; +255 K) in 8 of decomposition, or 126 K (24%; +37 K) with graphite, against 86 K. Temperatures outside 50 to 650 °C count as those ends, and without graphite 9 of the 15 precursors didn't decompose below 650 °C. Most of the processes that grew the metal burn the ligands of Ru, Rh or Ir, and none confirms the model's growth from a chloride, or of a silicide or an aluminide.", "Against the tabulated enthalpies of 26 whole reactions of 12 precursors (halides, carbonyls and RuO₄), for each molecule of precursor, the mean absolute error was 1.57 eV (47% of the mean size) in rev-vdW-DF2, 1.59 (47%) in r²SCAN+rVV10, 1.94 (57%) in optB88-vdW and 1.76 (52%) in RPBE. Every one was too far uphill in every method, so the methods' spread doesn't show this error. VASP repeated three of them in all but RPBE, and was a further 0.05 to 0.36 eV uphill (2% to 13% of the error). In rev-vdW-DF2, 93 differences between them of over 0.3 eV (5.1 on average) were 15% off, and 95% had the right sign. So rev-vdW-DF2 missed our pass mark (0.5 eV and 15%). For 3 that burn two precursors' ligands, the mean absolute error was 5.53 eV (8.9% of the mean size) in rev-vdW-DF2, 4.46 (7.1%) in r²SCAN+rVV10, 5.67 (9.1%) in optB88-vdW and 4.88 (7.8%) in RPBE. So rev-vdW-DF2 missed our pass mark (the same).", "Against 15 barriers of small molecules on Ru, Rh, Ir and NiAl, derived from measurements (three are those of functionals that match molecular beams, one of them RPBE), the mean absolute error was 0.41 eV (46% of the mean size) in rev-vdW-DF2, 0.50 (55%) in r²SCAN+rVV10, 0.35 (39%) in optB88-vdW and 0.16 (18%) in RPBE. On average rev-vdW-DF2 put the 7 from the gas 0.56 eV (77%) too low, the 5 splittings on the surface 0.29 eV (31%) too low and the 3 recombinations 0.28 eV (22%) too high. In rev-vdW-DF2, 29 differences between them of over 0.2 eV (0.87 on average) were 58% off, and 86% had the right sign. So rev-vdW-DF2 missed our pass mark (0.2 eV and 25%, with differences under 50% off and 85% right in sign). RPBE met it. Trends between faces are barely tested. No measured case had a halogen, a precursor or a large ligand, or was on Mo or a silicide.", "Against 9 binding energies of H, O and small molecules on Ru, Rh and Ir, derived from measurements, the mean absolute error was 0.33 eV (29% of the mean size) in rev-vdW-DF2, 0.49 (43%) in r²SCAN+rVV10, 0.33 (29%) in optB88-vdW and 0.29 (25%) in RPBE. In rev-vdW-DF2, all of them were too strong. RPBE's error is mostly that of NH₃ and two alkanes, which it binds too weakly or not at all. In rev-vdW-DF2, 7 differences between them of over 0.2 eV (0.61 on average) were 25% off, and 100% had the right sign. So rev-vdW-DF2 missed our pass mark (0.2 eV and 25%, with differences under 50% off and 85% right in sign). Trends between faces are barely tested. No measured case had a halogen, a precursor or a large ligand, or was on Mo or a compound."], "this_network": {"fragments": 70, "steps": {"with a saddle": 97, "left out for want of a value": 1}, "layers": 16, "left_out": ["Ni(CH3CH(CH2)NCHCHNCH(CH3)CH3)* → Ni* + CH3CH(CH2)NCHCHNCH(CH3)CH3*"]}, "how_steps_are_given": "Each functional's list is the reaction energy and the barrier (electronic, in eV), and log10 of the rate constant per second at 200, 300 and 400 °C. All are for the bare face, and count from reactants that lie apart, so crowding changes them. A rate is the constant times each reactant's coverage, and a landing's is for one site at its dose's pressure. The bonds and the prefactor are rev-vdW-DF2's, and the prefactor goes with the electronic barrier at 300 °C. The lists of fastest steps rank only scissions, chosen transfers and desorption, and not additions or most other reverse steps, which may be faster.", "cycle": {"simulation": "rev-vdW-DF2's at 250 °C", "outcome": "self-limited growth, off the film's composition, with solid C favoured; the precursor by itself deposits more if its residues can form Ni3C (which is unstable to its elements at 300 °C, and so stands for an impure film)", "its last cycle's balance for each Ni atom, to two figures, without traces but with side reactions, which an endless supply of gas can make huge": "Ni(iPr-dad)2(g) + 2 SiH4(g) → NiSi2(s) + 0.65 iPr-dad(g) + 1.2 CH3CHCH2(g) + 1.4 CH2CCH2(g) + 0.081 C2H4(g) + 0.098 C2H2(g) + 2.7 HCN(g) + 6.8 H2(g)", "route": "One closed route along that cycle's net flows, for one unit of NiSi2. Others run beside it, so its net reaction needn't be the balance.", "net": {"reaction": "Ni(iPr-dad)2(g) + 2 SiH4(g) → NiSi2(s) + iPr-dad(g) + CH3CHCH2(g) + CH2CCH2(g) + 2 HCN(g) + 6 H2(g)", "electronic energy, and free energy at 200, 300 and 400 °C with each gas at 1 bar, in eV": {"rev-vdW-DF2": [5.06, -1.52, -2.7, -3.89], "r²SCAN+rVV10": [5.63, -0.96, -2.14, -3.32], "optB88-vdW": [5.3, -1.29, -2.46, -3.65], "RPBE": [3.42, -3.16, -4.34, -5.53]}, "agreement": "The functionals agree on the sign at 300 °C, where they differ by up to 2.20 eV, or 76% of its mean size.", "by_other_methods": {"about": "Enthalpy at 298 K, partly from measurement. The gases and the solid's free atoms are in each method, in Gaussians, with rev-vdW-DF2's vibrations. The atoms condense by their elements' measured enthalpies of sublimation (CRC Handbook, 2000), and a compound forms from its elements in rev-vdW-DF2. It has no spin–orbit coupling, whose lowering of a heavy atom would put deposition further downhill. No rate or simulation uses it. Against the tabulated enthalpies of 12 reductions of gaseous halides and oxides by H₂, the mean absolute error was 0.46 eV (20% of the mean size) in ωB97M-V, 0.55 (23%) in ωB97M(2) and 0.35 (15%) in CCSD(T). So ωB97M-V missed our pass mark (0.5 eV and 15%). On the 26 reactions by which the slabs' methods were checked, the mean absolute error was 0.72 eV (21% of the mean size) in ωB97M-V, 0.85 (25%) in ωB97M(2) and 0.32 (9.4%) in CCSD(T). On the 3 that burn ligands, the mean absolute error was 1.68 eV (2.7% of the mean size) in ωB97M-V, 1.68 (2.7%) in ωB97M(2) and 0.32 (2.1%) in CCSD(T) (on the 1 that gave a value). No scored case had Rh or Ir. The double hybrid ωB97M(2) can break down on Ni and Co complexes: it gives 4.0 eV for Ni(CO)4 → Ni + 4 CO, over twice CCSD(T)'s 1.9. No scored case had Co.", "enthalpy_at_25_°C_eV": {"ωB97M-V": 3.61, "ωB97M(2)": 3.94}}}, "doses": [{"dose": "Ni(iPr-dad)2", "sum": "Ni(iPr-dad)2(g) + 2 Si* → NiSi2(s) + iPr-dad(g) + CH3CHCH2(g) + CH2CCH2(g) + 2 HCN(g) + 2 H2(g)", "steps": [{"step": "Ni(iPr-dad)2(g) → Ni(iPr-dad)2*", "rev-vdW-DF2": [-2.17, 0.0, 3.6, 3.6, 3.6], "r²SCAN+rVV10": [-2.9, 0.0, 3.6, 3.6, 3.6], "optB88-vdW": [-2.31, 0.0, 3.6, 3.6, 3.6], "RPBE": [0.31, 0.31, -6.8, -6.2, -5.7]}, {"step": "Ni(iPr-dad)2* → Ni(CH3CH(CH2)NCHCHNCH(CH3)CH3)(iPr-dad)* + H*", "rev-vdW-DF2": [-0.94, 0.95, 3.3, 4.9, 6.1], "r²SCAN+rVV10": [-0.75, 1.05, 2.3, 4.1, 5.4], "optB88-vdW": [-0.8, 1.01, 2.7, 4.4, 5.7], "RPBE": [-0.04, 0.89, 4.0, 5.5, 6.6], "bonds_at_the_saddle": "C–H 1.73 Å", "log10_prefactor": 13.3}, {"step": "Ni(CH3CH(CH2)NCHCHNCH(CH3)CH3)(iPr-dad)* → Ni(iPr-dad)* + CH3CH(CH2)NCHCHNCH(CH3)CH3*", "rev-vdW-DF2": [-0.7, 0.34, 10.0, 10.7, 11.2], "r²SCAN+rVV10": [-0.8, 0.44, 9.0, 9.8, 10.4], "optB88-vdW": [-0.5, 0.32, 10.3, 10.9, 11.4], "RPBE": [-0.93, 0.1, 12.6, 12.8, 13.0], "bonds_at_the_saddle": "Ni–N 3.01 Å", "log10_prefactor": 13.7}, {"step": "Ni(iPr-dad)* → Ni* + iPr-dad*", "rev-vdW-DF2": [0.12, 0.51, 7.6, 8.6, 9.3], "r²SCAN+rVV10": [0.15, 0.66, 6.0, 7.3, 8.2], "optB88-vdW": [0.07, 0.36, 9.1, 9.8, 10.3], "RPBE": [0.19, 0.19, 10.8, 11.2, 11.5], "bonds_at_the_saddle": "Ni–C 2.92 Å", "log10_prefactor": 13.0}, {"step": "CH3CH(CH2)NCHCHNCH(CH3)CH3* → CH3CH(CH3)NCHCHNC(CH2)CH3* + H*", "rev-vdW-DF2": [-0.37, 0.68, 6.7, 7.7, 8.4], "r²SCAN+rVV10": [-0.46, 0.56, 7.9, 8.7, 9.3], "optB88-vdW": [-0.23, 0.88, 4.6, 6.0, 6.9], "RPBE": [0.0, 1.08, 2.4, 4.1, 5.4], "bonds_at_the_saddle": "C–H 1.59 Å", "log10_prefactor": 13.7}, {"step": "iPr-dad* → iPr-dad(g)", "rev-vdW-DF2": [2.68, 2.68, -7.9, -3.1, 0.3], "r²SCAN+rVV10": [3.12, 3.12, -12.6, -7.0, -3.0], "optB88-vdW": [2.63, 2.63, -7.4, -2.7, 0.6], "RPBE": [0.35, 0.35, 13.0, 13.1, 13.1], "log10_prefactor": 20.4}, {"step": "CH3CH(CH3)NCHCHNC(CH2)CH3* → CH3CH(CH3)NCHCNC(CH2)CH3* + H*", "rev-vdW-DF2": [0.28, 0.87, 6.7, 8.1, 9.1], "r²SCAN+rVV10": [0.37, 0.99, 5.3, 7.0, 8.2], "optB88-vdW": [0.2, 0.81, 7.2, 8.6, 9.5], "RPBE": [-0.32, 0.27, 13.0, 13.1, 13.1], "bonds_at_the_saddle": "C–H 1.50 Å", "log10_prefactor": 15.7}, {"step": "CH3CH(CH3)NCHCNC(CH2)CH3* → CH3CH(CH2)NCHCNC(CH2)CH3* + H*", "rev-vdW-DF2": [0.44, 0.84, 4.1, 5.4, 6.4], "r²SCAN+rVV10": [0.38, 0.79, 4.7, 5.9, 6.7], "optB88-vdW": [0.63, 1.06, 1.7, 3.4, 4.7], "RPBE": [1.05, 1.42, -2.1, 0.3, 2.0], "bonds_at_the_saddle": "C–H 1.64 Å", "log10_prefactor": 12.8}, {"step": "CH3CH(CH2)NCHCNC(CH2)CH3* → CH3C(CH2)NCCHN* + CH3CHCH2*", "rev-vdW-DF2": [-0.38, 1.19, 2.1, 4.3, 5.8], "r²SCAN+rVV10": [-0.41, 1.2, 2.1, 4.2, 5.8], "optB88-vdW": [-0.46, 1.1, 3.1, 5.1, 6.5], "RPBE": [-0.77, 1.05, 3.6, 5.5, 6.9], "bonds_at_the_saddle": "N–C 2.20 Å", "log10_prefactor": 14.8}, {"step": "CH3C(CH2)NCCHN* → CH2C(CH2)NCCHN* + H*", "rev-vdW-DF2": [0.24, 0.72, 6.0, 7.2, 8.0], "r²SCAN+rVV10": [0.22, 0.69, 6.4, 7.5, 8.2], "optB88-vdW": [0.3, 0.81, 5.1, 6.4, 7.3], "RPBE": [0.36, 0.86, 4.6, 6.0, 6.9], "bonds_at_the_saddle": "C–H 1.61 Å", "log10_prefactor": 13.5}, {"step": "CH2C(CH2)NCCHN* → CH2C(CH2)NC* + HCN*", "rev-vdW-DF2": [0.23, 1.15, 2.3, 4.4, 5.8], "r²SCAN+rVV10": [0.15, 1.18, 2.0, 4.1, 5.6], "optB88-vdW": [0.29, 1.23, 1.5, 3.7, 5.3], "RPBE": [0.19, 1.16, 2.2, 4.3, 5.8], "bonds_at_the_saddle": "C–C 1.93 Å", "log10_prefactor": 14.5}, {"step": "CH2C(CH2)NC* → CH2CCH2* + CN*", "rev-vdW-DF2": [0.07, 1.39, -0.2, 2.3, 4.0], "r²SCAN+rVV10": [-0.02, 1.46, -1.0, 1.6, 3.5], "optB88-vdW": [0.11, 1.32, 0.5, 2.9, 4.5], "RPBE": [0.05, 1.3, 0.7, 3.1, 4.7], "bonds_at_the_saddle": "N–C 2.20 Å", "log10_prefactor": 14.5}, {"step": "CH3CHCH2* → CH3CHCH2(g)", "rev-vdW-DF2": [1.38, 1.38, 3.0, 5.4, 7.0], "r²SCAN+rVV10": [1.55, 1.55, 1.2, 3.9, 5.8], "optB88-vdW": [1.37, 1.37, 3.1, 5.5, 7.1], "RPBE": [0.62, 0.62, 11.1, 12.1, 12.7], "log10_prefactor": 17.5}, {"step": "CH2CCH2* → CH2CCH2(g)", "rev-vdW-DF2": [1.75, 1.75, -0.7, 2.4, 4.6], "r²SCAN+rVV10": [1.97, 1.97, -3.0, 0.5, 2.9], "optB88-vdW": [1.63, 1.63, 0.6, 3.5, 5.5], "RPBE": [0.88, 0.88, 8.6, 10.1, 11.1], "log10_prefactor": 17.8}, {"step": "CN* + H* → HCN*", "rev-vdW-DF2": [0.21, 0.71, 5.7, 7.1, 8.0], "r²SCAN+rVV10": [0.29, 0.7, 5.9, 7.2, 8.1], "optB88-vdW": [0.2, 0.74, 5.4, 6.8, 7.8], "RPBE": [0.25, 0.76, 5.3, 6.7, 7.7], "bonds_at_the_saddle": "C–H 1.58 Å", "log10_prefactor": 13.3}, {"step": "HCN* → HCN(g)", "times": "2", "rev-vdW-DF2": [1.32, 1.32, 2.8, 5.1, 6.8], "r²SCAN+rVV10": [1.52, 1.52, 0.7, 3.4, 5.3], "optB88-vdW": [1.23, 1.23, 3.7, 5.9, 7.4], "RPBE": [0.69, 0.69, 9.5, 10.6, 11.5], "log10_prefactor": 16.7}, {"step": "2 H* → H2*", "times": "2", "rev-vdW-DF2": [-0.04, 0.4, 9.3, 10.1, 10.7], "r²SCAN+rVV10": [-0.05, 0.37, 9.7, 10.4, 10.9], "optB88-vdW": [-0.09, 0.4, 9.4, 10.2, 10.7], "RPBE": [-0.01, 0.47, 8.7, 9.6, 10.2], "bonds_at_the_saddle": "H–H 1.59 Å", "log10_prefactor": 13.7}, {"step": "H2* → H2(g)", "times": "2", "rev-vdW-DF2": [0.58, 0.58, 9.0, 9.9, 10.6], "r²SCAN+rVV10": [0.73, 0.73, 7.4, 8.6, 9.5], "optB88-vdW": [0.52, 0.52, 9.7, 10.5, 11.1], "RPBE": [0.37, 0.37, 11.2, 11.7, 12.1], "log10_prefactor": 15.0}, {"step": "Ni* → Ni(s)", "reaction_energy_eV": {"rev-vdW-DF2": -0.06, "r²SCAN+rVV10": -0.2, "optB88-vdW": -0.02, "RPBE": 0.08}}, {"step": "1/2 Ni(s) + Si* → 1/2 NiSi2(s)", "times": "2", "reaction_energy_eV": {"rev-vdW-DF2": -0.05, "r²SCAN+rVV10": -0.16, "optB88-vdW": -0.03, "RPBE": 0.04}}]}, {"dose": "SiH4", "sum": "2 SiH4(g) → 4 H2(g) + 2 Si*", "steps": [{"step": "SiH4(g) → SiH4*", "times": "2", "rev-vdW-DF2": [-1.7, 0.0, 5.2, 5.1, 5.1], "r²SCAN+rVV10": [-2.01, 0.0, 5.2, 5.1, 5.1], "optB88-vdW": [-1.55, 0.0, 5.2, 5.1, 5.1], "RPBE": [-1.1, 0.0, 5.2, 5.1, 5.1]}, {"step": "SiH4* → SiH3* + H*", "times": "2", "rev-vdW-DF2": [-0.44, 0.1, 12.1, 12.2, 12.3], "r²SCAN+rVV10": [-0.53, 0.15, 11.6, 11.8, 12.0], "optB88-vdW": [-0.3, 0.09, 12.2, 12.3, 12.4], "RPBE": [-0.38, 0.02, 13.0, 13.0, 13.0], "bonds_at_the_saddle": "Si–H 2.10 Å", "log10_prefactor": 13.1}, {"step": "SiH3* → SiH2* + H*", "times": "2", "rev-vdW-DF2": [0.37, 0.37, 9.9, 10.5, 11.0], "r²SCAN+rVV10": [0.43, 0.43, 9.4, 10.1, 10.7], "optB88-vdW": [0.39, 0.41, 9.6, 10.3, 10.8], "RPBE": [0.35, 0.37, 9.9, 10.5, 11.0], "bonds_at_the_saddle": "Si–H 2.37 Å", "log10_prefactor": 13.8}, {"step": "SiH2* → SiH* + H*", "times": "2", "rev-vdW-DF2": [0.03, 0.34, 10.3, 10.8, 11.2], "r²SCAN+rVV10": [0.02, 0.41, 9.5, 10.2, 10.7], "optB88-vdW": [0.06, 0.37, 9.9, 10.5, 10.9], "RPBE": [-0.06, 0.3, 10.6, 11.1, 11.5], "bonds_at_the_saddle": "Si–H 2.30 Å", "log10_prefactor": 13.8}, {"step": "SiH* → Si* + H*", "times": "2", "rev-vdW-DF2": [-0.02, 0.22, 11.4, 11.7, 12.0], "r²SCAN+rVV10": [0.17, 0.29, 10.7, 11.1, 11.5], "optB88-vdW": [0.01, 0.29, 10.7, 11.2, 11.5], "RPBE": [-0.05, 0.37, 9.9, 10.5, 10.9], "bonds_at_the_saddle": "Si–H 1.91 Å", "log10_prefactor": 13.7}, {"step": "2 H* → H2*", "times": "4", "values": "as above"}, {"step": "H2* → H2(g)", "times": "4", "values": "as above"}]}]}, "competing_reactions": {"fastest_steps_of_each_reactant_and_ligand": {"Ni(iPr-dad)2*": [{"step": "Ni(iPr-dad)2* → Ni(CH3CH(CH2)NCHCHNCH(CH3)CH3)(iPr-dad)* + H*", "values": "as above"}, {"step": "Ni(iPr-dad)2* → Ni(iPr-dad)* + iPr-dad*", "rev-vdW-DF2": [-2.4, 1.0, 1.7, 3.7, 5.0], "r²SCAN+rVV10": [-2.36, 1.15, 0.1, 2.4, 3.9], "optB88-vdW": [-2.04, 0.97, 2.0, 3.9, 5.2], "RPBE": [-1.59, 1.26, -1.1, 1.3, 3.0], "bonds_at_the_saddle": "Ni–N 2.58 Å", "log10_prefactor": 12.4}, {"step": "Ni(iPr-dad)2* → Ni(iPr-dad)2(g)", "rev-vdW-DF2": [2.17, 2.17, -3.0, 1.0, 3.8], "r²SCAN+rVV10": [2.9, 2.9, -10.8, -5.4, -1.7], "optB88-vdW": [2.31, 2.31, -4.5, -0.2, 2.7], "RPBE": [-0.31, 0.0, 13.0, 13.1, 13.1], "log10_prefactor": 20.1}], "SiH4*": [{"step": "SiH4* → SiH3* + H*", "values": "as above"}, {"step": "SiH4* → SiH4(g)", "rev-vdW-DF2": [1.7, 1.7, -2.0, 1.0, 3.2], "r²SCAN+rVV10": [2.01, 2.01, -5.3, -1.7, 0.8], "optB88-vdW": [1.55, 1.55, -0.4, 2.4, 4.3], "RPBE": [1.1, 1.1, 4.4, 6.3, 7.6], "log10_prefactor": 16.0}], "iPr-dad*": [{"step": "iPr-dad* → CH3CH(CH2)NCHCHNCH(CH3)CH3* + H*", "rev-vdW-DF2": [0.76, 1.18, 0.9, 2.9, 4.3], "r²SCAN+rVV10": [0.81, 1.36, -1.0, 1.3, 2.9], "optB88-vdW": [0.74, 1.15, 1.2, 3.1, 4.5], "RPBE": [0.62, 1.18, 0.9, 2.9, 4.3], "bonds_at_the_saddle": "C–H 1.66 Å", "log10_prefactor": 13.2}, {"step": "iPr-dad* → iPr-dad(g)", "values": "as above"}]}, "the_precursor_alone": {"about": "One dose and purge of the precursor on the clean face at 400 °C, in rev-vdW-DF2's simulation.", "gases_given_off_less_taken_up_per_nm2": {"H2(g)": 11, "HCN(g)": 5.1, "Ni(iPr-dad)2(g)": -1.7, "CH3CHCH2(g)": 1.4, "CH2CCH2(g)": 1.3, "iPr-dad(g)": 0.88, "C2H2(g)": 0.14}, "left_on_each_nm2": {"C2*": 3.5, "Ni*": 0.1}, "one_of_its_routes": "12/7 Ni2Si(s) + Ni(iPr-dad)2(g) → 1/7 Ni31Si12(s) + 2 iPr-dad(g)", "steps": [{"step": "Ni(iPr-dad)2(g) → Ni(iPr-dad)2*", "values": "as above"}, {"step": "Ni(iPr-dad)2* → Ni(iPr-dad)* + iPr-dad*", "values": "as above"}, {"step": "Ni(iPr-dad)* → Ni* + iPr-dad*", "values": "as above"}, {"step": "iPr-dad* → iPr-dad(g)", "times": "2", "values": "as above"}, {"step": "Ni* → Ni(s)", "values": "as above"}, {"step": "31/7 Ni2Si(s) → 2/7 Ni31Si12(s) + Si*", "times": "0.3871", "reaction_energy_eV": {"rev-vdW-DF2": 0.79, "r²SCAN+rVV10": 0.94, "optB88-vdW": 0.69, "RPBE": 0.68}}, {"step": "Ni(s) + Si* → NiSi(s)", "reaction_energy_eV": {"rev-vdW-DF2": -0.54, "r²SCAN+rVV10": -0.59, "optB88-vdW": -0.5, "RPBE": -0.42}}, {"step": "31/19 NiSi(s) → 1/19 Ni31Si12(s) + Si*", "times": "0.6129", "reaction_energy_eV": {"rev-vdW-DF2": 0.09, "r²SCAN+rVV10": 0.13, "optB88-vdW": 0.09, "RPBE": -0.04}}]}, "by_thermodynamics": {"about": "Each reactant's most favourable overall reaction by itself or with the film, whatever its rate, among the calculated solids and this network's gases, by rev-vdW-DF2's free energy at 300 °C.", "Ni(iPr-dad)2": {"reaction": "15 Ni2Si(s) + Ni(iPr-dad)2(g) → Ni31Si12(s) + Si3N4(s) + 8 C(s) + 8 CH4(g)", "electronic energy, and free energy at 200, 300 and 400 °C with each gas at 1 bar, in eV": {"rev-vdW-DF2": [-9.31, -14.12, -14.98, -15.81], "r²SCAN+rVV10": [-10.13, -14.93, -15.79, -16.63], "optB88-vdW": [-10.22, -15.02, -15.88, -16.72], "RPBE": [-8.78, -13.59, -14.44, -15.28]}, "agreement": "The functionals agree on the sign at 300 °C, where they differ by up to 1.44 eV, or 9% of its mean size."}, "SiH4": {"reaction": "Ni2Si(s) + SiH4(g) → 2 NiSi(s) + 2 H2(g)", "electronic energy, and free energy at 200, 300 and 400 °C with each gas at 1 bar, in eV": {"rev-vdW-DF2": [-0.6, -1.09, -1.18, -1.27], "r²SCAN+rVV10": [-0.51, -1.0, -1.09, -1.19], "optB88-vdW": [-0.48, -0.97, -1.06, -1.16], "RPBE": [-0.32, -0.81, -0.9, -0.99]}, "agreement": "The functionals agree on the sign at 300 °C, where they differ by up to 0.28 eV, or 26% of its mean size."}}, "decomposition_in_the_gas": {"method": "Single points in Gaussian bases in our DFT code, on PBE0-D3(BJ) structures, for the single steps that a search with the learned potential OrbMol-v2 found likeliest. Saddles have transition-state theory's rates, and bonds that break without one a ceiling, from rejoining at every collision. The rates are for 10 Pa of the vapour in 100 Pa of N2, and are forward ones alone, so less is lost where the products rejoin. Surfaces, chains and routes of several steps aren't counted, and can be far faster. Against 5 measured rates of silanes' and aluminium alkyls' eliminations at high pressure, the rates were off by a mean factor of 18.1 in ωB97M-V, 19.8 in PBE0-D3(BJ) and 86.0 in r²SCAN-D4. As free-energy barriers, in ωB97M-V, 8 differences between them of over 0.2 eV (0.68 on average) were 29% off, and 100% had the right sign. So ωB97M-V missed our pass mark (tenfold, with differences under 50% off and 85% right in sign). No transition metal's rate was checked, nor the slowing at low pressure. These rates aren't in the simulation.", "Ni(iPr-dad)2": {"fastest_at_400_°C": "Ni(iPr-dad)2 → Ni(iPr-dad) + iPr-dad", "doubts": ["Some of these results are doubtful; see the notes after them."], "log10 of a ceiling on the calculated channels' forward rate per second at 200, 300 and 400 °C": {"ωB97M-V": [-4.8, -0.2, 3.0], "PBE0-D3(BJ)": [-4.6, -0.4, 2.6], "r²SCAN-D4": [-3.1, 0.8, 3.5], "ωB97M(2)": [-3.0, 1.3, 4.3]}, "notes_on_the_results": {"doubts": ["The fastest channel, Ni(iPr-dad)2 → Ni(iPr-dad) + iPr-dad, needs a change of spin, so its real rate may be lower by many powers of ten."]}}, "SiH4": {"fastest_at_400_°C": "SiH4 → SiH2 + H2", "doubts": ["This molecule is one of the check's. At 837 °C and high pressure, ωB97M-V's rate for single molecules is 7.4 times too slow."], "log10 of the calculated channels' forward rate per second at 200, 300 and 400 °C": {"ωB97M-V": [-13.9, -9.4, -6.3], "PBE0-D3(BJ)": [-14.8, -10.2, -6.9], "r²SCAN-D4": [-15.2, -10.5, -7.2], "ωB97M(2)": [-14.9, -10.2, -7.0], "CCSD(T)": [-14.4, -9.8, -6.7]}}}}, "simulated_growth": {"about": "Simulated every 25 °C. Growth is the metal's atoms a nm² in the last cycle, and counts from 0.15. It's unlimited, as in chemical vapour deposition, if it's over 30 or if a dose of the precursor by itself still deposits over a quarter as much after 200 to 1,900 s of it, on the shared steps, which lack any traps or routes that this cycle's add. That deposit may then still be changing, by tenfold or more. What one reactant deposits otherwise is named at about that share, and etching is a net loss of the metal. Such rates assume an endless supply of gas. Self-limited growth needn't be saturated, since the cycle may clear the residues that stop a reactant by itself. A window is where growth is self-limited, the metal's share of the deposit is within 9 at.% of the film's, the precursor doesn't go on depositing with its residues, and no foreign solid is named. One is named only if it's favoured at the end of every dose (in unlimited growth, of the precursor's), among the elements and the incomplete set of compounds, nearly all binary, that were calculated. The face also has to hold over one atom a nm² of each of its foreign elements, even if only in whole ligands, so a solid may be favoured within a window too. Of several, the one that gains most for each of its atoms is named, though another may be more stable. Where the cycles swing, and no solid passes that test in all of them, one that passes it in over half of them is named. Wherever growth passed those tests as self-limited, up to five cycles were also run with the precursor's dose 100 times as long, and likewise with that of any co-reactant with Al or Zn. The precursor's part of a deposit is its metal, and that co-reactant's is all the rest. Unless that part was then under 4.5 atoms a nm², or under 7.5 times the usual growth, whole runs followed with the dose 10 and 100 times as long, and one that swings gives its mean. A rise from one length to the next is steep if each usual dose's length adds over 0.15 atoms a nm², and over a quarter of the usual growth. Growth doesn't count as self-limited where that part passes 45 atoms a nm² (80 for the precursor on a metal, with a co-reactant of Si or B, or with one of Al or Zn where the precursor alone deposits under 0.15) with or after a steep rise, even if it then levels off. Where the hundredfold dose gave under 45, but over 13.5 and over 22.5 times the usual growth, a dose 1,000 times as long was run too, which counts only if its own rise is steep. All those runs start from the clean face, which a longer dose can poison sooner, so a rise can be missed. The amounts are given up to 400 °C, and not for the further runs. All four functionals put every checked deposition from a halide, a carbonyl or RuO4 too far uphill, by about half of its enthalpy's mean size, so a lack of growth, or etching, may be false even where they agree.", "doubt": "Any metal from the precursor by itself grows at this compound face's rates, though it would soon cover the face, so such growth may be false. At 250 to 275 °C in optB88-vdW the deposit rises in step with the precursor's dose, though the precursor alone deposits almost nothing. That run has only the shared steps, and may crowd the precursor's own O, N or Si differently, so either result may be false. The precursor's carbon has no sink in the model's main runs, so any that stays shuts the face, and limits the growth by assumption. A lack of deposition by the precursor alone, or a window's upper end, is therefore no sign that it's stable. In the other limit, if its carbon can also become graphite with no barrier, which may be too easy, the precursor alone first goes on depositing at 225 °C in rev-vdW-DF2. Only bare C atoms and chains become graphite, so any other fragments can jam the face, and delay that by over 100 K. Growth counts as self-limited at 250 °C in rev-vdW-DF2; 425 to 650 °C in r²SCAN+rVV10; 225 °C in optB88-vdW, though it's unlimited at a lower temperature. Only thresholds tell the two apart, so it may still rise in step with the dose. At 225 to 250 °C in optB88-vdW the cycles don't settle, but swing, and their mean is given. Such swings need the model's uniform layer, and may not be real. Near or below the simulated amounts of Si*, DFT's layers rebuild the face or react, so their saturation is unsure, and a real face may go on reacting.", "rev-vdW-DF2": {"outcomes": {"50 to 175 °C": "no growth of Ni2Si, with solid C favoured", "200 °C": "self-limited growth, off the film's composition, with solid C favoured", "225 °C": "unlimited growth, off the film's composition, with solid C favoured; the precursor by itself deposits more if its residues can form Ni3C (which is unstable to its elements at 300 °C, and so stands for an impure film)", "250 °C": "self-limited growth, off the film's composition, with solid C favoured; the precursor by itself deposits more if its residues can form Ni3C (which is unstable to its elements at 300 °C, and so stands for an impure film)", "275 to 350 °C": "no growth of Ni2Si, with solid C favoured", "375 to 650 °C": "no growth of Ni2Si, with solid SiC favoured"}, "°C": [100, 150, 200, 250, 300, 350, 400], "Ni in a cycle": [0, 0, 0.2, 0.74, 0, 0, 0], "Si in a cycle": [0.0062, 0.0054, 0.39, 1.5, 0, 0, 0], "Ni from the precursor alone, with no sink for its carbon": [0, 0.0087, 0.014, 0.0081, 0, 0, 0], "the same if its residues can form solids": [0, 0.0087, 0.015, 0.81, 0, 0, 0], "Ni from the precursor alone, if its residues can form solids, and its carbon graphite, with no barrier": [0, 0.0087, 0.014, 1.5, 6.4, 20, 46], "atoms a nm² in a cycle with longer doses of Ni(iPr-dad)2": {"250 °C": {"times as long": [1, 10, 100, 1000], "Ni": [0.74, 3.7, 36, 160], "Si": [1.5, 7.5, 71, 310]}}, "still_changing_in_the_last_cycle": "125 to 150, 275 and 450 to 550 °C", "earlier_cycles_that_did_grow_where_the_last_doesn't,_if_ten_or_more": {"275 °C": 64, "300 °C": 32, "325 °C": 10}, "C left in broken ligands by its first dose": [6.0, 10, 10, 5.5, 4.2, 8.7, 7.0], "at_175_°C_where_the_cycles_give_no_growth": {"left_on_each_nm2": {"Si*": 16, "CH2C(CH2)NC*": 2.6, "CH2CN*": 0.28, "C2*": 0.23}, "most_limiting_step": "CH2C(CH2)NC* → CH2CCH2* + CN*, in the dose and purge of SiH4. Its barrier on the bare face is 1.39 eV. Made ten times faster both ways, it raises the growth a few cycles later from 0.022 to 0.11, the most of 21 tried that pile up no residue. Over the last 20 of 200 more cycles the mean growth is 0.13 with that haste, and 0.022 without."}}, "r²SCAN+rVV10": {"outcomes": {"50 to 150 °C": "no growth of Ni2Si, with solid SiC favoured", "175 to 225 °C": "no growth of Ni2Si, with solid C favoured", "250 °C": "self-limited growth, off the film's composition, with solid C favoured", "275 °C": "unlimited growth, off the film's composition, with solid C favoured", "300 °C": "unlimited growth, off the film's composition, with solid C favoured; the precursor by itself deposits more if its residues can form Ni3C (which is unstable to its elements at 300 °C, and so stands for an impure film)", "325 to 400 °C": "no growth of Ni2Si, with solid SiC favoured", "425 to 650 °C": "self-limited growth, off the film's composition, with solid C favoured"}, "°C": [100, 150, 200, 250, 300, 350, 400], "Ni in a cycle": [0, 0, 0.0053, 0.54, 2.5, 0.014, 0.034], "Si in a cycle": [0, 0, 0.011, 1.1, 5.1, 0.029, 0.067], "Ni from the precursor alone, with no sink for its carbon": [0, 0, 0, 0.13, 2.1, 0, 0], "the same if its residues can form solids": [0, 0, 0, 0.13, 2.6, 0, 0], "Ni from the precursor alone, if its residues can form solids, and its carbon graphite, with no barrier": [0, 0, 0, 0.16, 3.5, 20, 230], "still_changing_in_the_last_cycle": "325 °C", "earlier_cycles_that_did_grow_where_the_last_doesn't,_if_ten_or_more": {"325 °C": 44, "350 °C": 10, "375 °C": 12, "400 °C": 24}, "C left in broken ligands by its first dose": [5.9, 11, 13, 12, 7.6, 11, 15], "at_225_°C_where_the_cycles_give_no_growth": {"left_on_each_nm2": {"Si*": 16, "CH2C(CH2)NC*": 2.6, "CH2CN*": 0.48, "C2*": 0.32}, "most_limiting_step": "CH2C(CH2)NC* → CH2CCH2* + CN*, in the dose and purge of SiH4. Its barrier on the bare face is 1.46 eV. Made ten times faster both ways, it raises the growth a few cycles later from 0.058 to 0.25, the most of 30 tried that pile up no residue. Over the last 20 of 200 more cycles the mean growth is 0.27 with that haste, and 0.058 without."}}, "optB88-vdW": {"outcomes": {"50 to 150 °C": "no growth of Ni2Si, with solid C favoured", "175 °C": "self-limited growth, off the film's composition, with solid C favoured", "200 °C": "unlimited growth, off the film's composition, with solid C favoured", "225 °C": "self-limited growth, off the film's composition, with solid C favoured", "250 °C": "growth, off the film's composition, with solid C favoured; the deposit rises steeply with a longer dose of Ni(iPr-dad)2, to several layers", "275 °C": "growth, off the film's composition, with solid C favoured; a dose converts or removes nearly all of the main solid within reach, so the amounts may depend on that assumed depth; the deposit rises steeply with a longer dose of Ni(iPr-dad)2, to several layers", "300 °C": "unlimited growth, off the film's composition, with solid C favoured; a dose converts or removes nearly all of the main solid within reach, so the amounts may depend on that assumed depth", "325 to 400 °C": "unlimited growth, off the film's composition, with solid C favoured", "425 °C": "unlimited growth, off the film's composition, with solid C favoured; the precursor by itself deposits more if its residues can form Ni3C (which is unstable to its elements at 300 °C, and so stands for an impure film)", "450 to 500 °C": "unlimited growth, off the film's composition, with solid C favoured; a dose converts or removes nearly all of the main solid within reach, so the amounts may depend on that assumed depth; the precursor by itself deposits more if its residues can form Ni3C (which is unstable to its elements at 300 °C, and so stands for an impure film)", "525 °C": "unlimited growth, off the film's composition, with solid C favoured; the precursor by itself deposits more if its residues can form Ni3C (which is unstable to its elements at 300 °C, and so stands for an impure film)", "550 to 575 °C": "unlimited growth, off the film's composition, with solid C favoured; a dose converts or removes nearly all of the main solid within reach, so the amounts may depend on that assumed depth", "600 °C": "unlimited growth, off the film's composition, with solid C favoured; a dose converts or removes nearly all of the main solid within reach, so the amounts may depend on that assumed depth; the precursor by itself deposits more if its residues can form Ni3C (which is unstable to its elements at 300 °C, and so stands for an impure film)", "625 to 650 °C": "unlimited growth, off the film's composition, with solid C favoured; the precursor by itself deposits more if its residues can form Ni3C (which is unstable to its elements at 300 °C, and so stands for an impure film)"}, "°C": [100, 150, 200, 250, 300, 350, 400], "Ni in a cycle": [0, 0.026, 0.6, 0.98, 44, 160, 250], "Si in a cycle": [0, 0.051, 1.2, 2.0, 87, 330, 510], "Ni from the precursor alone, with no sink for its carbon": [0.0063, 0, 0.29, 0, 0, 160, 250], "Ni from the precursor alone, if its residues can form solids, and its carbon graphite, with no barrier": [0.0063, 0, 0.21, 0, 0, 180, 350], "atoms a nm² in a cycle with longer doses of Ni(iPr-dad)2": {"225 °C": {"times as long": [1, 10, 100], "Ni": [0.22, 1.5, 9.3], "Si": [0.45, 3.0, 19]}, "250 °C": {"times as long": [1, 10, 100], "Ni": [0.98, 13, 140], "Si": [2.0, 26, 290]}, "275 °C": {"times as long": [1, 10, 100], "Ni": [14, 120, 990], "Si": [28, 230, 2000]}}, "still_changing_in_the_last_cycle": "75 and 150 to 200 °C", "where_the_layer_swings_from_cycle_to_cycle_so_that_the_last_ones'_mean_is_given": "225 to 250 °C", "C left in broken ligands by its first dose": [5.6, 11, 11, 8.3, 3.6, 2.5, 2.7], "at_150_°C_where_the_cycles_give_no_growth": {"left_on_each_nm2": {"Si*": 15, "CH2C(CH2)NC*": 2.4, "CH2CN*": 0.28, "CH2C(CH2)NCCHN*": 0.24}, "most_limiting_step": "CH2C(CH2)NC* → CH2CCH2* + CN*, in the dose and purge of SiH4. Its barrier on the bare face is 1.32 eV. Made ten times faster both ways, it raises the growth a few cycles later from 0.025 to 0.087, the most of 20 tried that pile up no residue. Over the last 20 of 200 more cycles the mean growth is 0.079 with that haste, and 0.024 without."}}, "RPBE": {"outcomes": {"50 to 650 °C": "no growth of Ni2Si"}, "°C": [100, 150, 200, 250, 300, 350, 400], "Ni in a cycle": [0, 0, 0, 0, 0, 0, 0], "Si in a cycle": [0, 0, 0, 0, 0, 0, 0], "Ni from the precursor alone, with no sink for its carbon": [0, 0, 0, 0, 0, 0, 0], "Ni from the precursor alone, if its residues can form solids, and its carbon graphite, with no barrier": [0, 0, 0, 0, 0, 0, 0], "C left in broken ligands by its first dose": [0, 0, 0, 0, 0, 0, 0], "at_400_°C_where_the_cycles_give_no_growth": {"left_on_each_nm2": {"Si*": 15}}}, "rev-vdW-DF2, if every adsorbate crowds every other": {"50 to 150 °C": "no growth of Ni2Si", "175 to 200 °C": "no growth of Ni2Si, with solid Si3N4 favoured", "225 to 325 °C": "no growth of Ni2Si", "350 °C": "no growth of Ni2Si; the precursor by itself deposits more if its residues can form Ni3C (which is unstable to its elements at 300 °C, and so stands for an impure film)", "375 to 500 °C": "no growth of Ni2Si", "525 to 600 °C": "no growth of Ni2Si; the precursor by itself deposits more if its residues can form Ni3C (which is unstable to its elements at 300 °C, and so stands for an impure film)", "625 to 650 °C": "no growth of Ni2Si"}}, "one_simulated_cycle": {"about": "Cycle 100 of rev-vdW-DF2's simulation at 250 °C, on each nm². Only the largest amounts are given.", "doses": [{"dose": "Ni(iPr-dad)2", "gases_given_off_less_taken_up": {"H2(g)": 2.4, "HCN(g)": 1.3, "CH3CHCH2(g)": 0.86, "Ni(iPr-dad)2(g)": -0.74, "CH2CCH2(g)": 0.72, "iPr-dad(g)": 0.48, "C2H2(g)": 0.019}, "left_after_its_purge": {"Si*": 14, "C2*": 3.3, "CHC*": 0.4, "CN*": 0.34, "CH2C(CH2)NC*": 0.23, "CH2CN*": 0.088}, "change_in_solids": {"NiSi2(s)": 0.61, "NiSi(s)": 0.13}}, {"dose": "SiH4", "gases_given_off_less_taken_up": {"H2(g)": 2.7, "SiH4(g)": -1.5, "HCN(g)": 0.66, "CH2CCH2(g)": 0.3, "C2H4(g)": 0.06, "C2H2(g)": 0.054, "CH3CHCH2(g)": 0.035}, "left_after_its_purge": {"Si*": 16, "C2*": 3.5, "CHC*": 0.17, "CN*": 0.097}, "change_in_solids": {"NiSi2(s)": 0.14, "NiSi(s)": -0.13}}]}, "simulated_window_up_to_400_°C": {"rev-vdW-DF2": "none", "r²SCAN+rVV10": "none", "optB88-vdW": "none", "RPBE": "none", "agreement": "No functional has one.", "rev-vdW-DF2, if every adsorbate crowds every other": "none", "rev-vdW-DF2, if the steps whose tops weren't found have no barrier": "none", "self-limited growth, without the window's other conditions": {"rev-vdW-DF2": "200 and 250 °C", "r²SCAN+rVV10": "250 °C", "optB88-vdW": "175 and 225 °C", "RPBE": "none"}}}